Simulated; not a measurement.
{"subject": "a clean grain boundary", "material": "Re (hcp)", "boundary": "(21-32) twin boundary", "method": "Plane-wave PAW DFT in our DFT code, at 0 K, without vibrations or spin–orbit coupling. The cell is a periodic bicrystal of 60 atoms, with two equivalent boundaries about 13 Å apart. r²SCAN relaxed its atoms (to 0.01 eV/Å, from a shaken start in place of the program's test for saddles) and its third vector, with the other two held at r²SCAN's bulk lattice. The boundary's energy is the bicrystal's excess over the perfect crystal, on the same k-points in the plane. The work of separation is the energy to part one boundary into two faces in the same repeat, so it has no plastic work and no larger reconstruction. The faces are as the cut leaves them, and may keep part of the boundary. r²SCAN relaxed the faces on a coarser mesh, and their energy is on the bicrystal's. The values in PBEsol and RPBE are single points on r²SCAN's structures, scaled evenly to each method's own bulk volume. The bicrystal's mesh has 96 k-points, a Gaussian smearing of 0.15 eV is extrapolated to none, and the smooth cutoff's middle is 450 eV in r²SCAN, 450 eV in PBEsol and 450 eV in RPBE. The search for lower electronic states was on for these energies.", "search": "Potentials only proposed the structures. 783 trials, many with annealing, varied the grains' slide and the boundary's number of atoms, in repeats of up to 2 coincidence cells. Most ran on the learned potential NEP89, and the learned potential PET-MAD ranked the best. The first two searches, which were independent, ended on the same energy. r²SCAN relaxed 3 candidates, and this is the lowest that ended soundly, or the simplest within 0.003 J/m² plus 0.7% of it. The cut is the weakest that the potential found among 40 flat and wavy ones, with the two weakest compared in r²SCAN.", "lab_check": "This sort missed its lab check, of clean boundaries in metals. The median of three of our higher-energy boundaries stood for a polycrystal. The energies were measured hot, and ours are at 0 K. Works of separation are unchecked.", "our_tests": "These are of samples from all our crystals. Of 62 boundaries searched again, about three times as long and from other seeds, 4 fell by 3 to 5% in energy and no other by over 1%. In 30, grains 1.7 times as thick changed the energy by 1.3% on average (at most 6.5%), and the excess volume by 0.03 Å (10% of its mean). Relaxing 13 again, with no symmetry and the program's own tolerances and test for saddles, left 12 within 0.5%, while one grain of the other transformed. On six, VASP's r²SCAN was within 3% of our DFT code's in the work of separation, and in the energy within 4%, or 0.003 J/m² for a twin of 0.02.", "geometry": {"relation": "The upper grain is the lower one turned by 180° about the boundary's normal.", "disorientation_deg": 49, "lower_grain's_directions": {"x": "[2-1-1-3]"}, "r²SCAN_lattice_constants_A": [2.758, 2.758, 4.462], "in_series": ["twins by 180° about the boundary's normal"]}, "boundary_energy_J_m2": {"r²SCAN": 1.503, "PBEsol": 1.691, "RPBE": 1.472}, "work_of_separation_J_m2": {"r²SCAN": 5.93, "PBEsol": 6.18, "RPBE": 5.13}, "agreement": "The methods agree on the sign of the boundary's energy, and span 15% of r²SCAN's value. The methods agree on the sign of the work of separation, and span 18% of r²SCAN's value.", "r²SCAN_plain_faces": {"about": "r²SCAN relaxed the perfect crystal's slab, 14 Å thick or more and in its smallest repeat, at the flat cut on this plane that the potential found weakest. Where the grains' planes differ, it's the mean of their two slabs. The work to those faces is the work of that cleaving less the boundary's energy.", "work_of_cleaving_the_perfect_crystal_J_m2": 7.46, "work_of_separation_to_those_faces_J_m2": 5.96}, "r²SCAN_form": {"about": "A bond joins atoms within 3.32 Å. An atom is disturbed if its nearest shells, of twelve or more atoms, lie, as a root mean square, over a tenth of the shortest bond from their places in either grain. A hole's radius is the distance from its middle to the nearest nucleus. Counts are for one boundary.", "excess_volume_A3_per_A2": 0.21, "repeat_in_coincidence_cells": 1, "repeat's_area_A2": 35.1, "the_boundary's_plane_is": "a glide plane", "disturbed_atoms_per_nm2": 39.9, "net_bonds_missing_per_nm2": 5.7, "bonds_cut_in_separation_per_nm2": 51.2, "shortest_distances_A": {"bicrystal": {"Re–Re": 2.51}, "bulk": {"Re–Re": 2.74}}, "roomiest_hole's_radius_A": {"bicrystal": 2.02, "bulk": 1.94}}, "r²SCAN_sites": {"about": "The 11 most disturbed of the boundary's unlike sites, and then the bulk's.", "columns": ["element", "height_over_the_boundary_A", "in_each_repeat", "bonds", "shortest_bond_A", "mean_bond_A", "voronoi_volume_A3", "bader_charge_e"], "rows": [["Re", 0.14, 2, 12, 2.51, 2.75, 14.3, -0.09], ["Re", 0.59, 2, 11, 2.57, 2.84, 16.6, 0.01], ["Re", 0.97, 2, 13, 2.57, 2.87, 15.8, 0.01], ["Re", 2.19, 2, 11, 2.51, 2.7, 14.2, -0.02], ["Re", 2.35, 2, 12, 2.58, 2.81, 15.6, 0.02], ["Re", 1.68, 2, 12, 2.65, 2.75, 14.6, -0.03], ["Re", 2.71, 2, 11, 2.62, 2.73, 15.1, 0.0], ["Re", 4.2, 2, 12, 2.62, 2.75, 14.6, 0.02], ["Re", 3.24, 2, 12, 2.71, 2.77, 15.0, 0.01], ["Re", 4.45, 2, 12, 2.56, 2.75, 14.7, 0.01], ["Re", 3.59, 2, 12, 2.62, 2.76, 14.8, 0.03], ["Re", "bulk", null, 12, 2.74, 2.75, 14.7, 0.0]]}, "r²SCAN_other_forms": [{"repeat_in_coincidence_cells": 1, "boundary_energy_J_m2": 1.731, "excess_volume_A3_per_A2": 0.19}, {"repeat_in_coincidence_cells": 1, "boundary_energy_J_m2": 1.761, "excess_volume_A3_per_A2": 0.2}], "r²SCAN_structure": {"about": "The relaxed bicrystal, in Cartesian Å. One boundary lies at z = 12.76, and the other at about 0.", "cell": [[5.246, 0.0, 0.0], [2.345, 6.696, 0.0], [0.0, 0.0, 25.522]], "atoms": ["Re 3.36 3.58 0.14", "Re 2.47 6.00 0.59", "Re 2.23 1.28 0.97", "Re 4.90 1.87 1.68", "Re 1.63 3.83 2.19", "Re 4.34 4.49 2.35", "Re 6.12 6.39 2.71", "Re 1.15 0.23 3.24", "Re 3.09 2.18 3.59", "Re 5.61 2.71 4.20", "Re 2.40 4.75 4.45", "Re 4.93 5.26 4.98", "Re 4.53 0.52 5.23", "Re 1.90 1.08 5.79", "Re 3.77 3.05 6.14", "Re 6.44 3.65 6.62", "Re 3.07 5.61 6.97", "Re 5.69 6.18 7.53", "Re 5.29 1.43 7.78", "Re 2.57 1.95 8.31", "Re 4.60 3.98 8.56", "Re 1.87 4.51 9.17", "Re 3.82 6.47 9.52", "Re 4.09 0.31 10.06", "Re 5.87 2.20 10.41", "Re 3.34 2.87 10.57", "Re 5.31 4.83 11.08", "Re 2.74 5.42 11.79", "Re 2.50 0.70 12.17", "Re 1.61 3.11 12.62", "Re 4.23 3.11 12.90", "Re 5.12 0.70 13.35", "Re 5.36 5.42 13.73", "Re 2.69 4.83 14.44", "Re 5.96 2.87 14.95", "Re 3.25 2.20 15.11", "Re 1.47 0.31 15.47", "Re 6.44 6.47 16.00", "Re 4.50 4.51 16.35", "Re 1.98 3.98 16.96", "Re 5.19 1.95 17.21", "Re 2.66 1.43 17.74", "Re 3.06 6.18 17.99", "Re 5.69 5.61 18.55", "Re 3.82 3.65 18.90", "Re 1.15 3.05 19.38", "Re 4.52 1.08 19.73", "Re 1.90 0.52 20.29", "Re 2.30 5.26 20.54", "Re 5.02 4.75 21.07", "Re 2.99 2.71 21.32", "Re 5.72 2.18 21.93", "Re 3.77 0.23 22.28", "Re 3.50 6.39 22.82", "Re 1.72 4.49 23.17", "Re 4.25 3.83 23.33", "Re 2.28 1.87 23.85", "Re 4.85 1.28 24.55", "Re 5.09 6.00 24.93", "Re 5.98 3.58 25.38"]}, "run_times": ["search for the boundary's low forms, on the learned potential NEP89 (in LAMMPS) and the learned potential PET-MAD, 2 runs: 303 to 342 s each on 16 vCPUs (Intel Xeon).", "r²SCAN relaxation of the bulk, in our DFT code (2 atoms): 26 s on 16 vCPUs (AMD EPYC).", "r²SCAN relaxation of one form of the boundary, with single points of it and of the perfect crystal, in our DFT code, 3 runs (58 to 60 atoms): 386 to 1,119 s each on 16 vCPUs (Intel Xeon).", "r²SCAN single points of the bicrystal and the perfect crystal, in our DFT code, 3 runs (58 to 60 atoms): 620 to 1,602 s each on 16 vCPUs (Intel Xeon).", "search for the weakest cut, on the learned potential PET-MAD (60 atoms): 79 s on 16 vCPUs (Intel Xeon).", "r²SCAN relaxation and single point of the cleaved cell, in our DFT code, 3 runs (34 to 60 atoms): 673 to 2,046 s each on 16 vCPUs (Intel Xeon).", "PBEsol relaxation of the bulk, in our DFT code (2 atoms): 17 s on 16 vCPUs (AMD EPYC).", "PBEsol single points of the bicrystal and the perfect crystal, in our DFT code (60 atoms): 341 s on 16 vCPUs (Intel Xeon).", "PBEsol single point of the cleaved cell, in our DFT code (60 atoms): 486 s on 16 vCPUs (Intel Xeon).", "RPBE relaxation of the bulk, in our DFT code (2 atoms): 18 s on 16 vCPUs (AMD EPYC).", "RPBE single points of the bicrystal and the perfect crystal, in our DFT code (60 atoms): 630 s on 16 vCPUs (Intel Xeon).", "RPBE single point of the cleaved cell, in our DFT code (60 atoms): 473 s on 16 vCPUs (Intel Xeon).", "search for the perfect crystal's weakest flat cut, on the learned potential PET-MAD (34 atoms): 29 s on 8 vCPUs (AMD EPYC)."]}